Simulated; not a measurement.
{"material": "Ba₀.₅Sr₀.₅TiO₃/LaScO₃ on Ba₀.₅Sr₀.₅TiO₃(001)", "family": "junctions of perovskite oxides", "design": {"substrate": "Ba0.5Sr0.5TiO3", "face": "001", "first": "Ba0.5Sr0.5TiO3", "second": "LaScO3"}, "junction": "Ba₀.₅Sr₀.₅TiO₃/LaScO₃ on Ba₀.₅Sr₀.₅TiO₃(001)", "structure": "perovskite", "substrate": "Ba₀.₅Sr₀.₅TiO₃", "face": "(001)", "method": {"program": "dft", "version": "0.2.0 for most permittivities and relaxations of superlattices", "settings": "PAW at 520 eV. Each layer is relaxed in r²SCAN as a strained bulk crystal. Its band edges are those of a dielectric-dependent hybrid, which is PBE0 with its share of exact exchange set once to the inverse of the layer's electronic permittivity in r²SCAN. r²SCAN adds the shifts from a finer k-mesh and from spin–orbit coupling. The potentials at the atoms of an r²SCAN superlattice line up the two layers, whose middles are held while the interfaces relax, and the barriers are the mean of its two interfaces'."}, "check_against_measurements": {"summary": "The barrier for holes was compared with five measured junctions (Schafranek et al., 2011; Treske et al., 2015; Baniecki et al., 2017; Kim et al., 2019; Hoffmann et al., 2026), which are too few for a verdict. Two of the five are photoemission values that their authors think 0.3 and 0.4 eV too small, and two more junctions were left out since laboratories disagree. Its mean error was 0.58 eV in a value, more than the measured values' mean size of 0.34 eV, and 0.43 eV in a change between two junctions, which beats predicting no change (0.73 eV) only through one of the five. Two barriers calculated as 1.1 eV were measured as 0.16 and 0.30 eV, and one calculated as −0.54 eV as 0.15 eV. HSE06, which hadn't been chosen beforehand, did better on the same five, with 0.37 eV in a value and 0.16 eV in a change. The barrier for electrons did worse than predicting no change, with a mean error of 1.2 eV on six junctions, whose values were derived from valence offsets and gaps, or from tunnelling fits that their authors call underestimates (Kim et al., 2017 and 2019; Cho et al., 2021). Alloys and the gaps are unchecked.", "properties": {"barrier for holes": {"bar": "missed, with too few cases, an error in a change of 0.43 eV, against a bar of 0.35 and 0.73 for predicting no change, and an error in a value of 0.58 eV, against a bar of 0.17", "least_change_taken_as_resolved": "0.75 eV"}}, "failed": {"barrier for electrons": "an error in a change of 0.83 eV, against a bar of 0.13 and 0.27 for predicting no change"}}, "warnings": "An alloy is one small ordered cell, the interfaces are undoped, and the atoms don't vibrate. Whether a layer could be grown, or would relax its strain, separate or take another structure, is untested. Each bulk layer keeps a centre of inversion, so a ferroelectric is calculated unpolarised. The superlattice's free planes can polarise. In five junctions with a titanate, barring their moves in the plane changed the r²SCAN line-up by up to 0.05 eV. Relaxed in the DFT code's r²SCAN, eleven alloys' lattice constants lay from 0.1% below to 0.8% above the interpolated ones, so an alloy's strains can be out by that much. Two B cations in equal amounts are in rock-salt order, whose gap may be far from a random alloy's. The layers share an AO plane at one interface and a BO₂ plane at the other, and the barriers are the mean of the two. Those planes leave no charge even where the cations' valences differ, so any electron gas is left out.", "definitions": "The barrier for electrons is the second layer's conduction edge less the first's, and that for holes is the first's valence edge less the second's. Of the four methods, the last is the result, and the only one that the check against measurements speaks of. The substrate only sets the lattice in the plane. Strain is positive under tension, against a lattice that in an alloy is interpolated linearly between calculated ones.", "barriers_from_the_first_layer_into_the_second_eV": {"r²SCAN": {"electrons": 2.318, "holes": -0.036}, "HSE06": {"electrons": 2.576, "holes": -0.028}, "dielectric-dependent hybrid": {"electrons": 2.69, "holes": 0.219}, "that hybrid with spin–orbit coupling": {"electrons": 2.706, "holes": 0.218}}, "calculated_alignment": "straddling (type I)", "layers": [{"material": "Ba₀.₅Sr₀.₅TiO₃", "is_an_ordered_model_of_an_alloy": true, "strains_along_the_cell_vectors_in_the_plane_percent": [0.0, 0.0], "principal_strains_in_the_plane_percent": [-0.0, -0.0], "strain_along_the_growth_percent": -0.02, "mean_bonds_A": {"Ti–O": 1.975}, "mean_B_O_B_angles_degrees": {"in the plane": 178.2, "across the plane": 180.0}, "electronic_permittivity_r2scan": 5.85, "share_of_exact_exchange": 0.171, "orbitals_of_the_edges_r2scan": {"valence": {"O 2p": 0.999}, "conduction": {"Ti 3d": 0.999}}, "gap_eV": {"r²SCAN": 2.213, "HSE06": 3.275, "dielectric-dependent hybrid": 3.302, "that hybrid with spin–orbit coupling": 3.286}, "structure_before_relaxing_A": {"symbols": ["O", "O", "O", "O", "O", "O", "O", "O", "O", "O", "O", "O", "Ti", "Ti", "Ti", "Ti", "Ba", "Sr", "Ba", "Sr"], "cell": [[5.586, 0.0, 0.0], [0.0, 5.586, 0.0], [0.0, 0.0, 7.9]], "positions": [[1.25685, 1.53615, -0.197495], [4.04985, 1.25685, 0.197495], [1.53615, 4.32915, -0.197495], [4.32915, 4.04985, 0.197495], [0.279307, 0.0, 1.975], [2.513693, 2.793, 1.975], [1.25685, 1.53615, 4.147495], [4.04985, 1.25685, 3.752505], [1.53615, 4.32915, 4.147495], [4.32915, 4.04985, 3.752505], [-0.279307, 0.0, 5.925], [3.072307, 2.793, 5.925], [0.0, 0.0, 0.0], [2.793, 2.793, 0.0], [0.0, 0.0, 3.95], [2.793, 2.793, 3.95], [2.793, 0.0, 1.975], [0.0, 2.793, 1.975], [2.793, 0.0, 5.925], [0.0, 2.793, 5.925]]}, "structure_after_relaxing_A": {"symbols": ["O", "O", "O", "O", "O", "O", "O", "O", "O", "O", "O", "O", "Ti", "Ti", "Ti", "Ti", "Ba", "Sr", "Ba", "Sr"], "cell": [[5.586, 0.0, 0.0], [0.0, 5.586, 0.0], [0.0, 0.0, 7.898296]], "positions": [[1.375028, 1.418006, 7.898141], [4.211375, 1.418339, 0.000289], [1.374625, 4.167661, 7.898007], [4.210972, 4.167994, 0.000155], [0.000126, -0.000227, 1.974574], [2.79262, 2.793185, 1.974574], [1.375028, 1.418006, 3.949303], [4.211375, 1.418339, 3.948859], [1.374625, 4.167661, 3.949437], [4.210972, 4.167994, 3.948993], [5.585874, 0.000227, 5.923722], [2.79338, 2.792815, 5.923722], [-0.0, -0.0, 0.0], [2.793, 2.793, 0.0], [-0.0, -0.0, 3.949148], [2.793, 2.793, 3.949148], [2.792958, -7.7e-05, 1.974574], [1.8e-05, 2.792976, 1.974574], [2.793042, 7.7e-05, 5.923722], [-1.8e-05, 2.793024, 5.923722]]}}, {"material": "LaScO₃", "is_an_ordered_model_of_an_alloy": false, "strains_along_the_cell_vectors_in_the_plane_percent": [-2.56, -2.56], "principal_strains_in_the_plane_percent": [-2.56, -2.56], "strain_along_the_growth_percent": 2.18, "mean_bonds_A": {"Sc–O": 2.083}, "mean_B_O_B_angles_degrees": {"in the plane": 148.0, "across the plane": 151.2}, "electronic_permittivity_r2scan": 4.66, "share_of_exact_exchange": 0.215, "orbitals_of_the_edges_r2scan": {"valence": {"O 2p": 0.958, "Sc 3p": 0.005, "La 5p": 0.011, "La 5d": 0.019, "La 4f": 0.006}, "conduction": {"O 2p": 0.028, "Sc 3d": 0.633, "La 5d": 0.117, "La 4f": 0.221}}, "gap_eV": {"r²SCAN": 4.495, "HSE06": 5.823, "dielectric-dependent hybrid": 6.211, "that hybrid with spin–orbit coupling": 6.211}, "structure_before_relaxing_A": {"symbols": ["O", "O", "O", "O", "O", "O", "O", "O", "O", "O", "O", "O", "Sc", "Sc", "Sc", "Sc", "La", "La", "La", "La"], "cell": [[5.586, 0.0, 0.0], [0.0, 5.586, 0.0], [0.0, 0.0, 8.23434]], "positions": [[1.25685, 1.53615, -0.205876], [4.04985, 1.25685, 0.205876], [1.53615, 4.32915, -0.205876], [4.32915, 4.04985, 0.205876], [0.279276, 0.0, 2.058585], [2.513724, 2.793, 2.058585], [1.25685, 1.53615, 4.323046], [4.04985, 1.25685, 3.911294], [1.53615, 4.32915, 4.323046], [4.32915, 4.04985, 3.911294], [-0.279276, 0.0, 6.175755], [3.072276, 2.793, 6.175755], [0.0, 0.0, 0.0], [2.793, 2.793, 0.0], [0.0, 0.0, 4.11717], [2.793, 2.793, 4.11717], [2.793, 0.0, 2.058585], [0.0, 2.793, 2.058585], [2.793, 0.0, 6.175755], [0.0, 2.793, 6.175755]]}, "structure_after_relaxing_A": {"symbols": ["O", "O", "O", "O", "O", "O", "O", "O", "O", "O", "O", "O", "Sc", "Sc", "Sc", "Sc", "La", "La", "La", "La"], "cell": [[5.586, 0.0, 0.0], [0.0, 5.586, 0.0], [0.0, 0.0, 8.284056]], "positions": [[1.132438, 1.663257, 7.858895], [3.925438, 1.129743, 0.425161], [1.660562, 4.456257, 7.858895], [4.453562, 3.922743, 0.425161], [0.513439, 0.135762, 2.071014], [2.279561, 2.928762, 2.071014], [1.132438, 1.663257, 4.567189], [3.925438, 1.129743, 3.716867], [1.660562, 4.456257, 4.567189], [4.453562, 3.922743, 3.716867], [5.072561, -0.135762, 6.213042], [3.306439, 2.657238, 6.213042], [0.0, -0.0, -0.0], [2.793, 2.793, -0.0], [0.0, -0.0, 4.142028], [2.793, 2.793, 4.142028], [2.855157, -0.210086, 2.071014], [-0.062157, 2.582914, 2.071014], [2.730843, 0.210086, 6.213042], [0.062157, 3.003086, 6.213042]]}}], "superlattice": {"thicknesses_A": {"Ba₀.₅Sr₀.₅TiO₃": 21.7, "LaScO₃": 26.9}, "atoms_held": [1, 3, 6, 8, 11, 14, 17, 20, 23, 26, 29, 31, 34, 36, 39, 42, 45, 48, 51, 53, 56, 59, 63, 66, 70, 73, 76, 79, 82, 85, 89, 92, 95, 98, 102, 105, 108, 111, 115, 118], "structure_before_relaxing_A": {"symbols": ["O", "O", "O", "O", "O", "O", "O", "O", "O", "O", "O", "O", "O", "O", "O", "O", "O", "O", "O", "O", "O", "O", "O", "O", "O", "O", "O", "O", "O", "O", "O", "O", "O", "Ti", "Ti", "Ti", "Ti", "Ti", "Ti", "Ti", "Ti", "Ti", "Ti", "Ti", "Ba", "Ba", "Ba", "Sr", "Sr", "Sr", "Ba", "Ba", "Sr", "Sr", "Sr", "O", "O", "O", "O", "O", "O", "O", "O", "O", "O", "O", "O", "O", "O", "O", "O", "O", "O", "O", "O", "O", "O", "O", "O", "O", "O", "O", "O", "O", "O", "O", "O", "O", "O", "O", "O", "O", "O", "O", "Sc", "Sc", "Sc", "Sc", "Sc", "Sc", "Sc", "Sc", "Sc", "Sc", "Sc", "Sc", "Sc", "La", "La", "La", "La", "La", "La", "La", "La", "La", "La", "La", "La", "La"], "cell": [[5.586, 0.0, 0.0], [0.0, 5.586, 0.0], [0.0, 0.0, 48.643496]], "positions": [[1.375028, 1.418006, 48.643341], [1.375028, 1.418006, 7.898141], [1.375028, 1.418006, 15.796437], [4.211375, 1.418339, 7.898585], [4.211375, 1.418339, 15.796881], [1.374625, 4.167661, 48.643207], [1.374625, 4.167661, 7.898007], [1.374625, 4.167661, 15.796303], [4.210972, 4.167994, 7.898451], [4.210972, 4.167994, 15.796747], [0.000126, 5.585773, 1.974574], [0.000126, 5.585773, 9.87287], [0.000126, 5.585773, 17.771166], [2.79262, 2.793185, 1.974574], [2.79262, 2.793185, 9.87287], [2.79262, 2.793185, 17.771166], [1.375028, 1.418006, 3.949303], [1.375028, 1.418006, 11.847599], [1.375028, 1.418006, 19.745895], [4.211375, 1.418339, 3.948859], [4.211375, 1.418339, 11.847155], [4.211375, 1.418339, 19.745451], [1.374625, 4.167661, 3.949437], [1.374625, 4.167661, 11.847733], [1.374625, 4.167661, 19.746029], [4.210972, 4.167994, 3.948993], [4.210972, 4.167994, 11.847289], [4.210972, 4.167994, 19.745585], [5.585874, 0.000227, 5.923722], [5.585874, 0.000227, 13.822018], [2.79338, 2.792815, 5.923722], [2.79338, 2.792815, 13.822018], [2.79338, 2.792815, 21.720314], [0.0, 0.0, -0.0], [0.0, 0.0, 7.898296], [0.0, 0.0, 15.796592], [2.793, 2.793, 7.898296], [2.793, 2.793, 15.796592], [0.0, 0.0, 3.949148], [0.0, 0.0, 11.847444], [0.0, 0.0, 19.74574], [2.793, 2.793, 3.949148], [2.793, 2.793, 11.847444], [2.793, 2.793, 19.74574], [2.792958, 5.585923, 1.974574], [2.792958, 5.585923, 9.87287], [2.792958, 5.585923, 17.771166], [1.8e-05, 2.792976, 1.974574], [1.8e-05, 2.792976, 9.87287], [1.8e-05, 2.792976, 17.771166], [2.793042, 7.7e-05, 5.923722], [2.793042, 7.7e-05, 13.822018], [5.585982, 2.793024, 5.923722], [5.585982, 2.793024, 13.822018], [5.585982, 2.793024, 21.720314], [1.132438, 1.663257, 23.366167], [1.132438, 1.663257, 31.650223], [1.132438, 1.663257, 39.934279], [3.925438, 1.129743, 24.216489], [3.925438, 1.129743, 32.500545], [3.925438, 1.129743, 40.784601], [3.925438, 1.129743, 0.425161], [1.660562, 4.456257, 23.366167], [1.660562, 4.456257, 31.650223], [1.660562, 4.456257, 39.934279], [4.453562, 3.922743, 24.216489], [4.453562, 3.922743, 32.500545], [4.453562, 3.922743, 40.784601], [4.453562, 3.922743, 0.425161], [0.513439, 0.135762, 25.862342], [0.513439, 0.135762, 34.146398], [0.513439, 0.135762, 42.430454], [2.279561, 2.928762, 25.862342], [2.279561, 2.928762, 34.146398], [2.279561, 2.928762, 42.430454], [1.132438, 1.663257, 28.358517], [1.132438, 1.663257, 36.642573], [1.132438, 1.663257, 44.926629], [3.925438, 1.129743, 27.508195], [3.925438, 1.129743, 35.792251], [3.925438, 1.129743, 44.076307], [1.660562, 4.456257, 28.358517], [1.660562, 4.456257, 36.642573], [1.660562, 4.456257, 44.926629], [4.453562, 3.922743, 27.508195], [4.453562, 3.922743, 35.792251], [4.453562, 3.922743, 44.076307], [5.072561, 5.450238, 21.720314], [5.072561, 5.450238, 30.00437], [5.072561, 5.450238, 38.288426], [5.072561, 5.450238, 46.572482], [3.306439, 2.657238, 30.00437], [3.306439, 2.657238, 38.288426], [3.306439, 2.657238, 46.572482], [0.0, 0.0, 23.791328], [0.0, 0.0, 32.075384], [0.0, 0.0, 40.35944], [2.793, 2.793, 23.791328], [2.793, 2.793, 32.075384], [2.793, 2.793, 40.35944], [2.793, 2.793, -0.0], [0.0, 0.0, 27.933356], [0.0, 0.0, 36.217412], [0.0, 0.0, 44.501468], [2.793, 2.793, 27.933356], [2.793, 2.793, 36.217412], [2.793, 2.793, 44.501468], [2.855157, 5.375914, 25.862342], [2.855157, 5.375914, 34.146398], [2.855157, 5.375914, 42.430454], [5.523843, 2.582914, 25.862342], [5.523843, 2.582914, 34.146398], [5.523843, 2.582914, 42.430454], [2.730843, 0.210086, 21.720314], [2.730843, 0.210086, 30.00437], [2.730843, 0.210086, 38.288426], [2.730843, 0.210086, 46.572482], [0.062157, 3.003086, 30.00437], [0.062157, 3.003086, 38.288426], [0.062157, 3.003086, 46.572482]]}, "structure_after_relaxing_A": {"symbols": ["O", "O", "O", "O", "O", "O", "O", "O", "O", "O", "O", "O", "O", "O", "O", "O", "O", "O", "O", "O", "O", "O", "O", "O", "O", "O", "O", "O", "O", "O", "O", "O", "O", "Ti", "Ti", "Ti", "Ti", "Ti", "Ti", "Ti", "Ti", "Ti", "Ti", "Ti", "Ba", "Ba", "Ba", "Sr", "Sr", "Sr", "Ba", "Ba", "Sr", "Sr", "Sr", "O", "O", "O", "O", "O", "O", "O", "O", "O", "O", "O", "O", "O", "O", "O", "O", "O", "O", "O", "O", "O", "O", "O", "O", "O", "O", "O", "O", "O", "O", "O", "O", "O", "O", "O", "O", "O", "O", "O", "Sc", "Sc", "Sc", "Sc", "Sc", "Sc", "Sc", "Sc", "Sc", "Sc", "Sc", "Sc", "Sc", "La", "La", "La", "La", "La", "La", "La", "La", "La", "La", "La", "La", "La"], "cell": [[5.586, 0.0, 0.0], [0.0, 5.586, 0.0], [0.0, 0.0, 48.643496]], "positions": [[1.234984, 1.505397, 48.263779], [1.375028, 1.418006, 7.898141], [1.333653, 1.412843, 15.773928], [4.211375, 1.418339, 7.898585], [4.172591, 1.433694, 15.839257], [1.544048, 4.407401, 48.228682], [1.374625, 4.167661, 7.898007], [1.329626, 4.172741, 15.769582], [4.210972, 4.167994, 7.898451], [4.167239, 4.166543, 15.837158], [0.122136, 5.63548, 1.929264], [0.000126, 5.585773, 9.87287], [0.076117, 5.571204, 17.786058], [2.62431, 2.786993, 2.023662], [2.79262, 2.793185, 9.87287], [2.657587, 2.794449, 17.783116], [1.342623, 1.398535, 4.009795], [1.375028, 1.418006, 11.847599], [1.39127, 1.38516, 19.946879], [4.180971, 1.428068, 3.903065], [4.211375, 1.418339, 11.847155], [4.211495, 1.372417, 19.640324], [1.318992, 4.17189, 3.9903], [1.374625, 4.167661, 11.847733], [1.489137, 4.226712, 19.963483], [4.170859, 4.171881, 3.889288], [4.210972, 4.167994, 11.847289], [4.252442, 4.124995, 19.63127], [5.553804, -0.002638, 5.924036], [5.585874, 0.000227, 13.822018], [2.800649, 2.797823, 5.93335], [2.79338, 2.792815, 13.822018], [3.093692, 2.699616, 21.67189], [-0.041563, 0.02112, -0.049699], [0.0, 0.0, 7.898296], [0.070258, 0.00661, 15.80422], [2.793, 2.793, 7.898296], [2.846917, 2.801815, 15.81106], [0.077767, -0.006892, 3.954753], [0.0, 0.0, 11.847444], [-0.02307, 0.09887, 19.784311], [2.848905, 2.783466, 3.929934], [2.793, 2.793, 11.847444], [2.850254, 2.901705, 19.790536], [2.816548, 5.571692, 1.963392], [2.792958, 5.585923, 9.87287], [2.80198, 5.609415, 17.775803], [0.013422, 2.767981, 2.049923], [1.8e-05, 2.792976, 9.87287], [0.025684, 2.82236, 17.738853], [2.806526, -0.002334, 5.928233], [2.793042, 7.7e-05, 13.822018], [5.602375, 2.790468, 5.949183], [5.585982, 2.793024, 13.822018], [5.624913, 2.916655, 21.71921], [1.151667, 1.646578, 23.464456], [1.132438, 1.663257, 31.650223], [1.134121, 1.661778, 39.931193], [3.915409, 1.087152, 24.087096], [3.925438, 1.129743, 32.500545], [3.927533, 1.131299, 40.789738], [4.112919, 1.204921, 0.004351], [1.754882, 4.513472, 23.428524], [1.660562, 4.456257, 31.650223], [1.66019, 4.455901, 39.934851], [4.4837, 3.896619, 24.170342], [4.453562, 3.922743, 32.500545], [4.453491, 3.924081, 40.790072], [4.487337, 4.023244, 0.114883], [0.50393, 0.114612, 25.858615], [0.513439, 0.135762, 34.146398], [0.509453, 0.139665, 42.428652], [2.306396, 2.924037, 25.85595], [2.279561, 2.928762, 34.146398], [2.281885, 2.923286, 42.420995], [1.143664, 1.656206, 28.350985], [1.132438, 1.663257, 36.642573], [1.111639, 1.679294, 44.919336], [3.934237, 1.126288, 27.4805], [3.925438, 1.129743, 35.792251], [3.907964, 1.104987, 44.115663], [1.666353, 4.448882, 28.355091], [1.660562, 4.456257, 36.642573], [1.69449, 4.487151, 44.877524], [4.465363, 3.914594, 27.492648], [4.453562, 3.922743, 35.792251], [4.471481, 3.905765, 44.096289], [5.245552, 5.528259, 21.676232], [5.073778, 5.447637, 29.999313], [5.072561, 5.450238, 38.288426], [5.170162, 5.464632, 46.576459], [3.312902, 2.652691, 30.000614], [3.306439, 2.657238, 38.288426], [3.237409, 2.715052, 46.525791], [0.0489, -0.021739, 23.797147], [0.0, 0.0, 32.075384], [-0.000582, 0.000583, 40.356694], [2.774138, 2.781438, 23.801138], [2.793, 2.793, 32.075384], [2.794306, 2.792753, 40.355457], [2.831599, 2.8353, -0.063447], [0.003596, -0.005632, 27.925166], [0.0, 0.0, 36.217412], [0.017618, -0.008356, 44.492209], [2.807376, 2.790644, 27.927526], [2.793, 2.793, 36.217412], [2.77774, 2.791455, 44.48508], [2.868251, 5.37633, 25.823631], [2.855157, 5.375914, 34.146398], [2.855744, 5.373147, 42.435265], [5.543307, 2.576834, 25.832699], [5.523843, 2.582914, 34.146398], [5.523567, 2.58127, 42.433602], [2.77907, 0.171627, 21.774238], [2.7308, 0.206964, 29.998551], [2.730843, 0.210086, 38.288426], [2.757759, 0.186821, 46.554244], [0.06992, 3.000206, 29.994551], [0.062157, 3.003086, 38.288426], [0.029031, 2.95872, 46.611701]]}}, "run_times": ["r²SCAN relaxation of a strained layer in the DFT code, 4 runs (20 atoms): 30 to 128 s each on 16 vCPUs (Intel Xeon).", "r²SCAN bands and permittivity of a strained layer in the DFT code, 2 runs (20 atoms): 57 to 181 s each on 16 vCPUs (AMD EPYC, Intel Xeon).", "r²SCAN, HSE06, dielectric-dependent hybrid and spin–orbit levels of a strained layer in the DFT code, 2 runs (20 atoms): 173 to 175 s each on 16 vCPUs (AMD EPYC).", "r²SCAN relaxation of the superlattice (120 atoms): 378 s on 16 vCPUs (Intel Xeon)."]}